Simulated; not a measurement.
{"formula": "LaAgBiO", "space_group": "P4/nmm", "property": "Bader charges", "method": {"name": "r²SCAN, with Bader's analysis of the density", "program": "our DFT code", "known_error": "In our tests on over 100 crystals, our DFT code's and VASP's mean charges of an element differed by 0.01 e in the median, and by about 0.3 e at most, in perchlorates, where our DFT code's match a calculation with all the electrons."}, "notes": ["A Bader charge is not an oxidation state: in a salt it's usually smaller, and in an alloy it also counts how the atoms share the space.", "Our own script averages the atoms' charges, and gives any maximum of the density on a bond between two like atoms of a non-metal or metalloid to those atoms.", "Electrons between the atoms, as in an electride, count as an atom's unless the density has a maximum there.", "The values leave out spin–orbit coupling."], "values": {"mean_charges_e": {"La": 1.96, "Ag": -0.02, "Bi": -0.58, "O": -1.36}, "mean_basin_volumes_Å3": {"La": 21.2, "Ag": 20.9, "Bi": 37.9, "O": 14.0}}, "structure": {"origin_choice": 2, "cell": {"a": 4.136, "c": 10.993}, "sites": [["La", "2c", 0.25, 0.25, 0.3914], ["Ag", "2a", 0.75, 0.25, 0], ["Bi", "2c", 0.25, 0.25, 0.8093], ["O", "2b", 0.75, 0.25, 0.5]], "relaxed_in": "r²SCAN", "starting_structure": "a calculated one from the Alexandria database"}, "ground_state": {"method": "r²SCAN", "program": "our DFT code", "energy_above_hull_meV_per_atom": 77, "magnetic_order": "none"}, "run_times": {"this_property": ["Our DFT code, r²SCAN single point with Bader charges (8 atoms, 432 k-points): 25 s on 4 vCPUs (Intel Xeon)."]}}